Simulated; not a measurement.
{"formula": "NaFeF3", "space_group": "Pnma", "property": "Bader charges", "method": {"name": "r²SCAN+U (U = 2.5 eV on Fe), with Bader's analysis of the density", "program": "our DFT code", "known_error": "In our tests on over 100 crystals, our DFT code's and VASP's mean charges of an element differed by 0.01 e in the median, and by about 0.3 e at most, in perchlorates, where our DFT code's match a calculation with all the electrons."}, "notes": ["A Bader charge is not an oxidation state: in a salt it's usually smaller, and in an alloy it also counts how the atoms share the space.", "Our own script averages the atoms' charges, and gives any maximum of the density on a bond between two like atoms of a non-metal or metalloid to those atoms.", "The remaining notes are on the crystal's structure and ground state.", "In our tests on five chlorides and bromides, the gap in r²SCAN with a U was up to 1.5 eV too narrow. We have tested no fluoride, whose gap may be several eV too narrow.", "r²SCAN+U can choose the wrong magnetic order, or give one to a crystal that really has none."], "structure": {"cell": {"a": 5.639, "b": 7.923, "c": 5.427}, "sites": [["Na", "4c", 0.0581, 0.25, 0.4831], ["Fe", "4a", 0, 0, 0], ["F", "4c", 0.4443, 0.25, 0.6193], ["F", "8d", 0.2069, 0.5636, 0.6868]], "relaxed_in": "r²SCAN+U (U = 2.5 eV on Fe)", "starting_structure": "a calculated one from the Materials Project"}, "values": {"mean_charges_e": {"Na": 0.91, "Fe": 1.59, "F": -0.83}, "mean_basin_volumes_Å3": {"Na": 8.2, "Fe": 9.6, "F": 14.3}}, "ground_state": {"method": "r²SCAN+U", "program": "our DFT code", "energy_above_hull_meV_per_atom": 0, "magnetic_order": "antiferromagnetic"}, "run_times": {"this_property": ["Our DFT code, r²SCAN+U single point with Bader charges (20 atoms, 150 k-points, spin-polarised): 36 s on 16 vCPUs (AMD EPYC)."]}}